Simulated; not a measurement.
{"formula": "TaCrMn", "space_group": "Imma", "property": "surface energy and work function", "of": {"face": "(1 0 1)", "terminations": ["CrMn2, with Ta at 1.48 Å beneath it as cut", "Ta, with Cr at 0.49 Å beneath it as cut"]}, "method": {"name": "r²SCAN on a slab", "program": "dft"}, "notes": ["The cut breaks 28.8 Ta–Mn (2.84 to 2.86 Å), 14.4 Ta–Cr (2.84 to 2.90 Å), 9.6 Cr–Mn (2.44 Å), 4.8 Cr–Cr (2.41 Å) and 4.8 Ta–Ta (2.96 Å) bonds per nm², for the two new faces together.", "The slab's two sides differ, so its energy and stress are their means, and any pair of numbers is in the order of the terminations.", "The slab is bare and stoichiometric. A learned potential (PET-OMat) chose its cut and starting positions, from which r²SCAN relaxed it, with its middle held.", "The values leave out spin–orbit coupling.", "The remaining notes are on the crystal's structure and ground state.", "r²SCAN puts the magnetic metals Cr, Fe and Co too low in energy beside many of their compounds, so one that has been made can seem unstable, most of all where that element is among its competing phases.", "r²SCAN can give a metal moments that are too large, or that the real one lacks, and can choose the wrong order."], "caution": "Some of these results are doubtful; see the notes after them.", "structure": {"cell": {"a": 4.811, "b": 4.978, "c": 6.856}, "sites": [["Ta", "4e", 0, 0.25, 0.6246], ["Cr", "4c", 0.25, 0.25, 0.25], ["Mn", "4a", 0, 0, 0]], "relaxed_in": "r²SCAN", "starting_structure": "a calculated one from the Alexandria database", "slab": {"atoms": 24, "thickness_A": 15.8, "surface_cell": {"a": 4.86, "b": 4.86, "gamma": 61.6}}}, "values": {"mean_surface_energy_J_per_m2": null, "work_function_eV": null}, "ground_state": {"method": "r²SCAN", "program": "dft", "energy_above_hull_meV_per_atom": 90, "magnetic_order": "antiferromagnetic"}, "notes_on_the_results": {"notes": ["The slab, or the cell that it's set against, may not have kept the crystal's state of spins and orbitals. So its figures are unreliable, and none is given as a value.", "The remaining notes are on the crystal's structure and ground state.", "In its magnetic order, a distortion strains the crystal by up to 0.2%, which is averaged out in the structure that is given."], "on_the_method": {"known_error": "None applies, since it gives no value."}}, "run_times": {"this_property": ["The learned potential PET-OMat, first guess at the structure, which DFT may not use (12 atoms): 8 s on 4 vCPUs (AMD EPYC).", "The learned potential PET-OMat, screening and relaxations of candidate slabs, 4 runs (at most 96 atoms): from 55 s (1 face) to 4.0 min (12 faces) on 16 vCPUs, summing to 7.3 min.", "r²SCAN relaxation in a fixed cell, 5 runs (spin-polarised, cell with vacuum): from 3.0 min (24 atoms, 64 k-points, 7 steps) to 50 min (72 atoms, 16 k-points, 13 steps) on 16 vCPUs (Intel Xeon), summing to 2.0 h.", "r²SCAN single point, 10 runs (spin-polarised): from 69 s (12 atoms, 1,296 k-points) to 42 min (72 atoms, 36 k-points, cell with vacuum) on 16 vCPUs (Intel Xeon), summing to 94 min.", "Together these used 60 vCPU-hours.", "These runs were for 5 cuts of its faces together."]}}